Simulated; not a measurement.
{"defect": "Ga in place of As (an antisite)", "place": "9.0 Å into the GaAs from interface 2, the (001) interface of Al₀.₂₅Ga₀.₇₅As under GaAs", "stack": "Al₀.₂₅Ga₀.₇₅As on GaAs(001)", "series": ["Ga on the As site of GaAs in a stack of Al₀.₂₅Ga₀.₇₅As on GaAs(001), by its depth at interface 1, the (001) interface of GaAs under Al₀.₂₅Ga₀.₇₅As"], "model": "The clean cell has 192 atoms and is 11.3 × 11.3 Å in the plane. It repeats 18 Å of GaAs and 16 Å of Al₀.₂₅Ga₀.₇₅As, with no vacuum. The cell is a coherent (001) superlattice of 18 Å of GaAs and 16 Å of Al₀.₂₅Ga₀.₇₅As, with GaAs's r²SCAN lattice constant in the plane (a = 5.668 Å). An alloy is ordered, so that each site's four neighbours have their sublattice's mean composition, and its band edges differ somewhat from a random one's. The alloy's cation planes are in turn pure Ga and half Al, so its nearest Al lies 3.5 Å from interface 1 and 0.7 Å from interface 2. It was built from the ideal lattices, and r²SCAN relaxed its atoms and its period.", "method": "Plane-wave PAW DFT in our DFT code, with waves that fade out about a cutoff of 510 eV and end at 561, the one k-point (¼, ¼, ¼) and 0.01 eV of Gaussian smearing. The meta-GGA r²SCAN and the screened hybrid HSE06 each relaxed all the atoms, at a fixed lattice. The learned potential PET-MAD, which knows no charge, relaxed 46 starts near this site and proposed 10 forms. Rough neutral single points, and then the relaxed states' orbitals, suggested which charges could be stable with the Fermi level between about -0.3 and 1.5 eV on HSE06's scale below. No charge past ±4 was tried, nor past ±2 in a cell that differs from the clean one only by an O atom or an added H. r²SCAN relaxed the likeliest forms, and some that were built by rule, with the charge +4, +3, +2, +1, 0, −1 or −2. In each charge that it held, it also relaxed any new form among the lowest two that another learned potential found from those forms and 32 or more distortions. That search had two rounds, whose starts and forms are counted together, repeats included. The second had more and other distortions, and handed up to twice as many forms to r²SCAN. HSE06 relaxed the lowest of them and further starts, with the charge +2, +1, 0, −1 or −2. Each charge's lowest state was then solved again, in every functional, with a free spin and a search for lower electronic states. A charge counts only if it stays at the defect. Its periodic images are removed by this study's own solution of Komsa and Pasquarello's model, with a Gaussian charge and a fitted dipole between layers of calculated permittivity, lined up at the far atoms. As a check, HSE06 relaxed each state again in a cell of twice the area, without that search. A layer's band edges are calculated apart, in the same functional on a k-mesh, and lined up by the potential at its inner atoms. They are the bulk material's, and lack a thin layer's confinement, though a monolayer's are those of the lone sheet. A crystal's have r²SCAN's shift from spin–orbit coupling, which nothing else has, and a glass's lie in the tails of its bands. No energy has vibrations or temperature.", "known_errors": "Against 10 measured levels of dangling bonds at Si and SiC under SiO₂, HSE06 was 0.58 eV off on average (28% of the gap). That failed our check, as it did no better between like cases than predicting no change. On Si its +1/0 levels were on average 0.31 eV too low (28%), and its 0/−1 levels 0.13 eV too high (12%). On SiC those of a C adatom over a second-layer C, which may not be the measured centre, were 2.01 eV too high (62%). Against 46 measured levels of main-group defects in bulk crystals, placed in the middle of such stacks' channels, HSE06 gave a value for 43, and was 0.13 eV off on average (7% of the gap). That missed our marks, but beat predicting no change between like cases. Against 24 measured levels of transition metals placed likewise, HSE06 was 0.18 eV off on average (13% of the gap). That passed our check. Against 7 measured valence offsets of heterojunctions, HSE06 was 0.12 eV off on average (23% of their size). That missed our marks, but beat predicting no change between like cases. HSE06's isotropic hyperfine couplings were a median of 22% from 9 measured ones. That missed our marks, but beat predicting no change between like cases. A 4×4 k-mesh moved r²SCAN's formation energies of seven defects by up to 0.03 eV (about 1%) in a stack on Si that is 12 Å wide, and a Si vacancy's by 0.18 eV (about 5%) in one of 11 Å. The search for forms had one round unless the method says two, and it can miss a lower one, above all in a glass. After one round, a harder search put some charge over 0.1 eV lower in r²SCAN in 18 of 70 random defects, by 0.55 eV on average (19% of those formation energies) and up to 1.3. After two, a third round did so in 8 of 50 others, by 0.47 eV on average (23% of those formation energies) and up to 1.0. A state with fewer than two unpaired electrons had our DFT code's light search for lower electronic states, and its standard one lowered none of 180 such states. In 139 defects, VASP's r²SCAN levels on the same structures differed by 0.02 eV on average (0.8% of the first layer's HSE06 gap).", "notes": ["A cell of twice the area moves HSE06's energy of charge +2 by +0.26 eV, +1 by +0.22 eV, 0 by +0.20 eV and −1 by +0.16 eV, so the values aren't converged to better than that.", "At a level outside the gap of GaAs, one of the two charges would in time give its carrier to those bands. It stays at the defect here, since this thin cell's gap is wider or its own atoms hold it."], "conventions": "Edges, levels and orbitals count from each functional's own valence edge of GaAs, where that layer comes nearest to the defect. A formation energy has the Fermi level there, and exchanges atoms with α-Ga and grey As. A solid element has its r²SCAN structure, with rVV10 for As, a dense k-mesh, and no spin unless it's Cr, Mn, Fe, Co or Ni. A hybrid's energy for a metal is a doubtful zero, as the program often warned there of an unstable state, and its search lowered Co and Ni by 0.1 to 0.3 eV an atom. Atoms keep their numbers in the clean stack. The near atoms' places count from the defect's centre, with z across the layers. Each is at its periodic image nearest that, so a bond may cross the cell's edge. An IAO charge is an atom's charge in our DFT code's intrinsic atomic orbitals. A distortion includes any shift of whole layers against each other, which so small a cell can exaggerate.", "the_site_in_the_clean_stack_in_HSE06": {"atoms": [{"atom": "As49", "bonds_angstrom": ["Ga 2.454", "Ga 2.455", "Ga 2.455", "Ga 2.455"], "bond_angles_degrees": [109.4, 109.5, 109.5, 109.5, 109.5, 109.5], "iao_charge": -0.08}]}, "band_edges_eV": {"HSE06": {"GaAs": {"valence": 0.0, "conduction": 1.25}, "Al₀.₂₅Ga₀.₇₅As": {"valence": -0.14, "conduction": 1.44}}, "HISS": {"GaAs": {"valence": 0.0, "conduction": 1.62}, "Al₀.₂₅Ga₀.₇₅As": {"valence": -0.15, "conduction": 1.8}}, "TASK": {"GaAs": {"valence": 0.0, "conduction": 1.56}, "Al₀.₂₅Ga₀.₇₅As": {"valence": -0.16, "conduction": 1.76}}, "r²SCAN": {"GaAs": {"valence": 0.0, "conduction": 0.85}, "Al₀.₂₅Ga₀.₇₅As": {"valence": -0.14, "conduction": 1.06}}, "G₀W₀ from HSE06, in the bulk crystal, on HSE06's scale, with no like correction to the defect's levels": {"known_error": "G₀W₀'s edges aren't shown to be better than the hybrids'. It has no vertex terms or vibrations, its gap of Si is 1.41 eV, or 26% over the 1.12 measured at room temperature, and a start from r²SCAN made seven crystals' gaps 6 to 15% narrower.", "GaAs": {"valence": -0.58, "conduction": 0.91}, "Al₀.₂₅Ga₀.₇₅As": {"valence": -0.73, "conduction": 1.12}}}, "lowest held charges as the Fermi level rises through the gap of GaAs": {"HSE06": ["+1", "0", "−1", "−2"], "HISS": ["+1", "0", "−1", "−2"], "TASK": ["0", "−1", "−2"], "r²SCAN": ["0", "−1", "−2"]}, "charge_transition_levels": [{"charges": "+2/+1", "eV": {"HSE06": -0.21, "HISS": -0.17, "TASK": -0.38}, "against GaAs": {"under the valence edge": ["HSE06", "HISS", "TASK"]}, "in_HSE06": {"both_charges_can_be_the_lowest": true, "mass_weighted_distortion_angstrom_root_u": 3.0, "from the edges of GaAs, eV": {"over_valence": -0.21, "under_conduction": 1.46}, "from the edges of Al₀.₂₅Ga₀.₇₅As, eV": {"over_valence": -0.07, "under_conduction": 1.65}, "at the fixed atoms of charge +2": {"vertical_level_eV": 0.01, "relaxation_energy_eV": 0.22}, "eV in a cell of twice the area": -0.25}}, {"charges": "+1/0", "eV": {"HSE06": 0.04, "HISS": 0.2, "TASK": -0.1, "r²SCAN": -0.12}, "against GaAs": {"in the gap": ["HSE06", "HISS"], "under the valence edge": ["TASK", "r²SCAN"]}, "in_HSE06": {"both_charges_can_be_the_lowest": true, "note": "The two charges differ in their bonds, so the distortion and any relaxation energy include that rebonding, which may have a barrier.", "from the edges of GaAs, eV": {"over_valence": 0.04, "under_conduction": 1.21}, "from the edges of Al₀.₂₅Ga₀.₇₅As, eV": {"over_valence": 0.17, "under_conduction": 1.4}, "at the fixed atoms of charge +1": {"vertical_level_eV": 0.22, "relaxation_energy_eV": 0.18}, "eV in a cell of twice the area": 0.01}}, {"charges": "0/−1", "eV": {"HSE06": 0.39, "HISS": 0.48, "TASK": 0.27, "r²SCAN": 0.2}, "against GaAs": {"in the gap": ["HSE06", "HISS", "TASK", "r²SCAN"]}, "in_HSE06": {"both_charges_can_be_the_lowest": true, "from the edges of GaAs, eV": {"over_valence": 0.39, "under_conduction": 0.85}, "from the edges of Al₀.₂₅Ga₀.₇₅As, eV": {"over_valence": 0.53, "under_conduction": 1.04}, "at the fixed atoms of charge 0": {"vertical_level_eV": 0.61, "relaxation_energy_eV": 0.22}, "at the fixed atoms of charge −1": {"vertical_level_eV": 0.23, "relaxation_energy_eV": 0.17}, "eV in a cell of twice the area": 0.36}}, {"charges": "−1/−2", "eV": {"HSE06": 0.76, "HISS": 0.9, "TASK": 0.69, "r²SCAN": 0.56}, "against GaAs": {"in the gap": ["HSE06", "HISS", "TASK", "r²SCAN"]}, "in_HSE06": {"both_charges_can_be_the_lowest": true, "mass_weighted_distortion_angstrom_root_u": 2.5, "from the edges of GaAs, eV": {"over_valence": 0.76, "under_conduction": 0.49}, "from the edges of Al₀.₂₅Ga₀.₇₅As, eV": {"over_valence": 0.89, "under_conduction": 0.68}, "at the fixed atoms of charge −1": {"vertical_level_eV": 0.99, "relaxation_energy_eV": 0.24}, "at the fixed atoms of charge −2": {"vertical_level_eV": 0.55, "relaxation_energy_eV": 0.2}, "eV in a cell of twice the area": 0.61}}], "U = E(q+1) + E(q−1) − 2E(q), in eV, by q": {"+1": {"HSE06": 0.25, "HISS": 0.37, "TASK": 0.28}, "0": {"HSE06": 0.36, "HISS": 0.28, "TASK": 0.37, "r²SCAN": 0.32}, "−1": {"HSE06": 0.36, "HISS": 0.42, "TASK": 0.42, "r²SCAN": 0.36}}, "charge_states": [{"charge": "+2", "formation_energy_eV": {"HSE06": 2.79, "HISS": 2.86}, "in_HSE06": {"net_spin_moment_mu_B": 0, "atoms": [{"atom": "Ga193", "bonds_angstrom": {"Ga46": 2.437, "Ga41": 2.444}, "bond_angles_degrees": [126.0], "iao_charge": 0.08}], "new_bonds_angstrom": {"Ga41–Ga193": 2.44, "Ga46–Ga193": 2.44}, "largest_move_of_a_host_atom_angstrom": {"within 5 Å": 0.33, "beyond": 0.06}, "localised_orbitals": [{"eV": 0.03, "spin": "both", "filling": 0.0, "share_on_the_near_atoms": 0.67, "largest_shares": {"Ga193": 0.21, "Ga58": 0.08, "Ga61": 0.08, "Ga41": 0.04}}, {"eV": 0.38, "spin": "both", "filling": 0.0, "share_on_the_near_atoms": 0.74, "largest_shares": {"Ga193": 0.24, "Ga61": 0.12, "Ga58": 0.11, "As53": 0.06}}], "included_correction_for_periodic_images_eV": 0.09, "near_atoms_angstrom": {"Ga193": [0.0, 0.01, -0.09], "Ga41": [-1.53, -1.54, -1.2], "Ga46": [1.54, 1.53, -1.21], "Ga61": [1.6, -1.61, 1.79], "Ga58": [-1.61, 1.6, 1.79], "As39": [-2.82, -0.02, -2.66], "As33": [-0.02, -2.83, -2.66], "As34": [0.03, 2.83, -2.67], "As37": [2.83, 0.02, -2.67], "As56": [-2.83, 2.84, 0.11], "As53": [2.84, -2.84, 0.11], "As55": [-2.92, -2.92, 0.19], "As54": [2.92, 2.92, 0.19], "As66": [0.05, 2.85, 3.01], "As69": [2.85, 0.05, 3.01], "As71": [-2.85, -0.05, 3.02], "As65": [-0.05, -2.85, 3.02]}}, "change of HSE06's formation energy in a cell of twice the area, eV": 0.26}, {"charge": "+1", "formation_energy_eV": {"HSE06": 2.58, "HISS": 2.69, "r²SCAN": 2.5}, "in_HSE06": {"net_spin_moment_mu_B": 1, "atoms": [{"atom": "Ga193", "bonds_angstrom": {"Ga46": 2.422, "Ga41": 2.427, "Ga61": 2.567}, "bond_angles_degrees": [112.9, 113.3, 120.4], "iao_charge": -0.03}], "new_bonds_angstrom": {"Ga41–Ga193": 2.43, "Ga46–Ga193": 2.42, "Ga61–Ga193": 2.57}, "largest_move_of_a_host_atom_angstrom": {"within 5 Å": 0.35, "beyond": 0.05}, "hirshfeld_spins": {"Ga193": 0.23, "Ga61": 0.16, "Ga41": 0.05, "As69": 0.05}, "hyperfine_couplings_MHz": [{"atom": "Ga61", "isotope": "Ga-69", "isotropic": 194.1, "principal_values": [136.9, 137.3, 308.0]}, {"atom": "Ga193", "isotope": "Ga-69", "isotropic": -92.0, "principal_values": [-174.5, -172.5, 71.0]}, {"atom": "Ga41", "isotope": "Ga-69", "isotropic": 41.7, "principal_values": [24.9, 27.3, 72.8]}, {"atom": "As69", "isotope": "As-75", "isotropic": 20.1, "principal_values": [1.6, 4.7, 54.0]}], "localised_orbitals": [{"eV": 0.21, "spin": "down", "filling": 0.0, "share_on_the_near_atoms": 0.69, "largest_shares": {"Ga193": 0.2, "Ga61": 0.14, "Ga41": 0.05, "Ga46": 0.04}}, {"eV": 0.58, "spin": "up", "filling": 0.0, "share_on_the_near_atoms": 0.73, "largest_shares": {"Ga193": 0.22, "Ga58": 0.21, "As56": 0.05, "As53": 0.04}}, {"eV": 0.68, "spin": "down", "filling": 0.0, "share_on_the_near_atoms": 0.74, "largest_shares": {"Ga193": 0.22, "Ga58": 0.2, "As56": 0.06, "As53": 0.05}}], "included_correction_for_periodic_images_eV": 0.02, "near_atoms_angstrom": {"Ga193": [0.12, -0.12, -0.02], "Ga41": [-1.51, -1.47, -1.21], "Ga46": [1.46, 1.51, -1.21], "Ga61": [1.46, -1.46, 1.71], "Ga58": [-1.61, 1.61, 1.8], "As33": [-0.03, -2.82, -2.66], "As37": [2.83, 0.03, -2.67], "As39": [-2.85, -0.02, -2.68], "As34": [0.02, 2.85, -2.68], "As53": [2.82, -2.82, 0.15], "As56": [-2.83, 2.83, 0.11], "As55": [-2.89, -2.89, 0.17], "As54": [2.89, 2.89, 0.17], "As66": [0.06, 2.84, 3.01], "As71": [-2.84, -0.06, 3.02], "As69": [2.87, 0.01, 3.03], "As65": [-0.01, -2.87, 3.04]}}, "change of HSE06's formation energy in a cell of twice the area, eV": 0.22}, {"charge": "0", "formation_energy_eV": {"HSE06": 2.62, "HISS": 2.89, "r²SCAN": 2.38}, "in_HSE06": {"net_spin_moment_mu_B": 0, "atoms": [{"atom": "Ga193", "bonds_angstrom": {"Ga41": 2.384, "Ga46": 2.384, "Ga58": 2.602, "Ga61": 2.607}, "bond_angles_degrees": [94.2, 111.1, 111.2, 111.3, 111.3, 115.8], "iao_charge": -0.17}], "new_bonds_angstrom": {"Ga41–Ga193": 2.38, "Ga46–Ga193": 2.38, "Ga58–Ga193": 2.6, "Ga61–Ga193": 2.61}, "largest_move_of_a_host_atom_angstrom": {"within 5 Å": 0.21, "beyond": 0.05}, "localised_orbitals": [{"eV": 0.6, "spin": "both", "filling": 0.0, "share_on_the_near_atoms": 0.72, "largest_shares": {"Ga193": 0.19, "Ga61": 0.12, "Ga58": 0.12, "As53": 0.08}}], "included_correction_for_periodic_images_eV": -0.01, "near_atoms_angstrom": {"Ga193": [0.0, 0.0, 0.0], "Ga41": [-1.43, -1.43, -1.27], "Ga46": [1.43, 1.43, -1.27], "Ga58": [-1.35, 1.35, 1.77], "Ga61": [1.35, -1.35, 1.77], "As56": [-2.74, 2.74, 0.17], "As53": [2.74, -2.74, 0.17], "As34": [0.03, 2.86, -2.71], "As39": [-2.86, -0.03, -2.71], "As37": [2.86, 0.03, -2.71], "As33": [-0.03, -2.86, -2.71], "As55": [-2.85, -2.85, 0.14], "As54": [2.85, 2.85, 0.14], "As71": [-2.87, -0.04, 3.06], "As65": [-0.04, -2.87, 3.06], "As66": [0.04, 2.87, 3.06], "As69": [2.87, 0.04, 3.06]}}, "change of HSE06's formation energy in a cell of twice the area, eV": 0.2}, {"charge": "−1", "formation_energy_eV": {"HSE06": 3.01, "HISS": 3.36, "r²SCAN": 2.58}, "in_HSE06": {"net_spin_moment_mu_B": 1, "atoms": [{"atom": "Ga193", "bonds_angstrom": {"Ga41": 2.383, "Ga46": 2.383, "Ga58": 2.474, "Ga61": 2.476}, "bond_angles_degrees": [102.5, 110.6, 110.6, 110.7, 110.7, 111.4], "iao_charge": -0.28}], "new_bonds_angstrom": {"Ga41–Ga193": 2.38, "Ga46–Ga193": 2.38, "Ga58–Ga193": 2.47, "Ga61–Ga193": 2.48}, "largest_move_of_a_host_atom_angstrom": {"within 5 Å": 0.1, "beyond": 0.04}, "hirshfeld_spins": {"Ga193": 0.22, "Ga61": 0.14, "Ga58": 0.13, "As53": 0.09}, "hyperfine_couplings_MHz": [{"atom": "Ga61", "isotope": "Ga-69", "isotropic": 389.6, "principal_values": [341.8, 345.4, 481.6]}, {"atom": "Ga58", "isotope": "Ga-69", "isotropic": 383.8, "principal_values": [336.8, 340.5, 474.0]}, {"atom": "As56", "isotope": "As-75", "isotropic": 64.2, "principal_values": [30.0, 32.0, 130.7]}, {"atom": "As53", "isotope": "As-75", "isotropic": 64.0, "principal_values": [29.6, 31.7, 130.5]}], "localised_orbitals": [{"eV": 0.16, "spin": "down", "filling": 1.0, "share_on_the_near_atoms": 0.64, "largest_shares": {"Ga193": 0.16, "Ga58": 0.06, "Ga61": 0.06, "Ga41": 0.06}}, {"eV": 0.24, "spin": "up", "filling": 1.0, "share_on_the_near_atoms": 0.62, "largest_shares": {"Ga193": 0.14, "Ga58": 0.09, "Ga61": 0.09, "As56": 0.07}}, {"eV": 0.95, "spin": "down", "filling": 0.0, "share_on_the_near_atoms": 0.74, "largest_shares": {"Ga193": 0.19, "Ga61": 0.13, "Ga58": 0.13, "As53": 0.07}}], "included_correction_for_periodic_images_eV": 0.02, "near_atoms_angstrom": {"Ga193": [0.0, 0.0, 0.11], "Ga41": [-1.39, -1.39, -1.23], "Ga46": [1.39, 1.39, -1.23], "Ga58": [-1.36, 1.36, 1.66], "Ga61": [1.37, -1.37, 1.66], "As39": [-2.85, -0.02, -2.69], "As34": [0.02, 2.85, -2.69], "As33": [-0.02, -2.85, -2.69], "As37": [2.85, 0.02, -2.69], "As56": [-2.8, 2.8, 0.18], "As53": [2.8, -2.8, 0.18], "As55": [-2.84, -2.84, 0.14], "As54": [2.85, 2.84, 0.14], "As71": [-2.86, -0.01, 3.04], "As65": [-0.01, -2.86, 3.04], "As66": [0.01, 2.86, 3.04], "As69": [2.86, 0.01, 3.04]}}, "change of HSE06's formation energy in a cell of twice the area, eV": 0.16}, {"charge": "−2", "formation_energy_eV": {"HSE06": 3.77, "HISS": 4.26, "r²SCAN": 3.14}, "in_HSE06": {"net_spin_moment_mu_B": 0, "atoms": [{"atom": "Ga193", "bonds_angstrom": {"Ga58": 2.369, "Ga61": 2.369, "Ga41": 2.375, "Ga46": 2.375}, "bond_angles_degrees": [108.1, 109.4, 109.4, 109.5, 109.5, 111.0], "iao_charge": -0.39}], "new_bonds_angstrom": {"Ga41–Ga193": 2.37, "Ga46–Ga193": 2.38, "Ga58–Ga193": 2.37, "Ga61–Ga193": 2.37}, "largest_move_of_a_host_atom_angstrom": {"within 5 Å": 0.09, "beyond": 0.04}, "localised_orbitals": [{"eV": 0.27, "spin": "both", "filling": 1.0, "share_on_the_near_atoms": 0.66, "largest_shares": {"Ga193": 0.17, "Ga46": 0.12, "Ga41": 0.12, "As54": 0.05}}, {"eV": 0.41, "spin": "both", "filling": 1.0, "share_on_the_near_atoms": 0.66, "largest_shares": {"Ga193": 0.17, "Ga41": 0.07, "Ga46": 0.06, "Ga58": 0.06}}, {"eV": 0.6, "spin": "both", "filling": 1.0, "share_on_the_near_atoms": 0.69, "largest_shares": {"Ga193": 0.16, "Ga58": 0.11, "Ga61": 0.11, "As53": 0.07}}], "included_correction_for_periodic_images_eV": 0.11, "near_atoms_angstrom": {"Ga193": [0.0, 0.0, 0.2], "Ga41": [-1.36, -1.36, -1.2], "Ga46": [1.36, 1.36, -1.2], "Ga58": [-1.38, 1.38, 1.54], "Ga61": [1.38, -1.38, 1.54], "As39": [-2.85, -0.02, -2.67], "As34": [0.02, 2.85, -2.67], "As33": [-0.02, -2.85, -2.67], "As37": [2.85, 0.02, -2.67], "As55": [-2.83, -2.83, 0.15], "As54": [2.83, 2.83, 0.15], "As56": [-2.85, 2.85, 0.19], "As53": [2.85, -2.85, 0.19], "As71": [-2.84, 0.03, 3.02], "As65": [0.03, -2.85, 3.02], "As66": [-0.03, 2.85, 3.02], "As69": [2.85, -0.03, 3.02]}}, "change of HSE06's formation energy in a cell of twice the area, eV": 0.01}], "to_add_to_HSE06's_formation_energies_eV": {"with Ga from GaAs that is in equilibrium with the element As": 0.93, "with As from GaAs that is in equilibrium with the element Ga": -0.93}, "charges_tried_and_not_held": {"r²SCAN": {"+4": "a hole lay in the stack's own filled states, wholly or in part", "+3": "a hole lay in the stack's own filled states, wholly or in part", "+2": "a hole lay in the stack's own filled states, wholly or in part"}}, "agreement_of_the_functionals": {"formation_energies_of_one_sign": "5 of 5"}, "run_times": ["r²SCAN relaxation in our DFT code (192 atoms): 116 s on 16 vCPUs (AMD EPYC).", "search of the defect's forms with the learned potential PET-MAD, 2 runs (192 atoms): 84 to 109 s each on 16 vCPUs (AMD EPYC, Intel Xeon).", "r²SCAN single point with a search for lower states in our DFT code (192 atoms): 127 s on 32 vCPUs (AMD EPYC).", "r²SCAN rough single points on the proposed forms in our DFT code, 4 runs (192 atoms): 74 to 269 s each on 16 vCPUs (AMD EPYC 9755, Intel Xeon 6975P-C).", "r²SCAN relaxation in our DFT code, 26 runs (192 atoms): 12 to 33 s each on one H100.", "relaxations with a learned potential, and not DFT, 8 runs (192 atoms): 4 to 8 s each on one shared H100.", "r²SCAN single point with a search for lower states in our DFT code, 4 runs (192 atoms): 15 to 22 s each on one H100.", "HSE06 relaxation in our DFT code (192 atoms): 215 s on 32 vCPUs (AMD EPYC).", "HSE06 single point with a search for lower states in our DFT code, 12 runs (192 atoms): 53 to 407 s each on one H100.", "HSE06 relaxation in our DFT code, 10 runs (192 to 384 atoms): 18 to 123 s each on one H100.", "HISS single point with a search for lower states in our DFT code, 6 runs (192 atoms): 64 to 96 s each on one H100.", "TASK single point with a search for lower states in our DFT code, 5 runs (192 atoms): 15 to 23 s each on one H100.", "TASK single point with a search for lower states in our DFT code (192 atoms): 129 s on 32 vCPUs (AMD EPYC).", "HSE06 relaxation in our DFT code (384 atoms): 46 s on one H200."]}